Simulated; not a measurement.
{"formula": "CoCu3Al4", "space_group": "P4/mmm", "property": "phonon-limited electrical resistivity", "method": {"name": "An attempt at harmonic phonons and their coupling to each spin's electrons by linear response in PBEsol, without spin–orbit coupling, and then at the Boltzmann equation with the spins held as they came out, whose result our own script scales to the converged plasma energies", "program": "dft"}, "notes": ["Magnons and disorder of the spins are left out. They add to the resistivity and mix the two spins' currents, the more so the nearer the ordering temperature is, which isn't calculated here.", "These numbers are for spins that are held in order, which can itself make directions differ. If the real crystal orders only below 300 K, or not at all, then at 300 K its current isn't polarised, and any disordered moments may scatter more than the phonons do.", "It's in PBEsol since we don't run r²SCAN's linear response on magnets.", "The remaining notes are on the crystal's structure and ground state.", "r²SCAN puts the magnetic metals Cr, Fe and Co too low in energy beside many of their compounds, so one that has been made can seem unstable, most of all where that element is among its competing phases.", "r²SCAN can give a metal moments that are too large, or that the real one lacks, and can choose the wrong order."], "caution": "Some of these results are doubtful; see the notes after them.", "structure": {"cell": {"a": 2.915, "c": 11.791}, "sites": [["Co", "1a", 0, 0, 0], ["Cu", "1b", 0, 0, 0.5], ["Cu", "2g", 0, 0, 0.2444], ["Al", "2h", 0.5, 0.5, 0.1145], ["Al", "2h", 0.5, 0.5, 0.3708]], "relaxed_in": "r²SCAN", "starting_structure": "a calculated one from the Alexandria database"}, "values": {"resistivity_300K_microohm_cm": null}, "ground_state": {"method": "r²SCAN", "program": "dft", "energy_above_hull_meV_per_atom": 21, "magnetic_order": "antiferromagnetic"}, "notes_on_the_results": {"notes": ["No value is given. PBEsol loses or turns 64% of its moments, so the response would be of another state than the ground state's. Either state may be the real one.", "Its moments change by 100% with the smearing and k-points of the linear response, so they are too fragile for it. The run's numbers follow all the same. They may be far off.", "The DFT code relaxed the crystal again in PBEsol, starting from the ground state's magnetic order, where its volume is 0.5% smaller and its cell's proportions change by 3%. The moments within its atoms' spheres are 65% below the ground state's. Linear response gave its harmonic phonons and their coupling to each spin's electrons, on a mesh that stands for a supercell 12 Å wide.", "With the spins held as they came out, the Boltzmann equation gives a perfect crystal 10.2 μΩ cm from phonons at 300 K, as the inverse of its mean conductivity. It is 9.24 in the plane of a and b, and 13.0 along c. The mean free path, weighted by the current, is 17.5 nm.", "Carriers, in PBEsol: those of each spin have a plasma energy of 3.81 eV and 0.16 states per eV per atom, with λ = 0.23 and λ_tr = 0.31. λ_tr counts each collision by how much it turns the current.", "The two spins conduct alike along every direction, so the current isn't polarised.", "By Drude's formula, the resistivity is scaled from the plasma energies on the Fermi surface's mesh to the converged ones. On half as many points along each axis of that mesh, it differs by up to 6%. For any spin that carries much of the current, the full mesh's density of states is within 3% of the converged one. The phonons' own mesh wasn't refined. At q = (0, 0, 0.25), q = (0.5, 0, 0.25) and q = (0.5, 0.5, 0.25) in the reciprocal axes of the cell that is given, where a distortion would double the magnetic cell, the phonons are merely interpolated, so an instability there could be missed."], "on_the_method": {"known_error": "It leaves out magnons and disorder of the spins, and in our tests it gave 0.24 to 0.79 times the measured resistivities of seven magnets that are ordered at 300 K, and Fe's current a polarisation of 21%, against 77% measured in a film (arXiv:2412.20531). Those runs had passed the checks that this one failed."}}, "run_times": {"this_property": ["PBEsol single point, 2 runs (16 atoms, spin-polarised): 11 s (64 k-points) and 60 s (450 k-points) on 4 vCPUs (Intel Xeon).", "PBEsol relaxation (16 atoms, 196 k-points, spin-polarised, 7 steps): 23 s on 16 vCPUs (Intel Xeon).", "PBEsol DFPT electron–phonon coupling with its ground state and Boltzmann resistivity (16 atoms, 432 k-points, 16-point q-mesh, 8,192-point fine k- and q-mesh, spin-polarised): 7.8 h on 60 vCPUs (AMD EPYC).", "Together these used 468 vCPU-hours."]}}